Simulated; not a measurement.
{"what": "The least recoil energy that knocks H off a surface, as in sputtering and in the ion step of plasma atomic layer etching", "surface": "Si(111), with one H on each top Si atom, then modified (added HF: 6 in the cell, or 5.2 per nm²)", "kick": "It's given to the H atom, along the outward normal.", "series": "Other records change the material, its ending, the modifier, its coverage, the kicked atoms or the angle.", "method": "Born–Oppenheimer molecular dynamics in plane-wave PAW DFT, with r²SCAN in VASP, a cutoff of 400 eV and no dipole correction. It has a shifted 2×2 mesh, Gaussian smearing of 0.08 eV, whose free energy it follows, and the PAW files F, H and Si.", "search": "The kicked atoms are given one common velocity, and the rest start still, at 0 K. Velocity Verlet moves them on VASP's forces, with no thermostat and a time step that keeps each move under about 0.1 Å. As bonds stretch, the electrons are solved again from spin-polarised starts, and a lower state is taken. A trial near the threshold then goes back to about where that state became the lower. The energy that it still gains is added to the outward motion of the kicked atoms and their ligands. A trial ends once the leading atom has turned back, or has come clear, with whatever it carries, by 2.5 Å more than the covalent radii's sum and at least 4 Å, or by 0.8 Å less once it's over the whole slab and pulled by under 0.2 eV/Å. One that does neither in 1.6 ps or 700 steps, or that nears the slab's next image, counts as not leaving. One that is clear counts as leaving if it has energy to spare. That is its kinetic energy along the normal, less the binding that remains and the numerical drift of the total energy, of which a hot molecule, or one with atoms that weren't kicked, is charged only its rise's share. The binding comes from the slab and the fragment calculated apart, each neutral and as it stands. Kicks are tried until one that takes it off and one that doesn't lie within 6%. That assumes that a stronger kick never does less, which can fail where the atom runs into others or can take them with it. Where that seemed likely, a weaker kick was tried too.", "limits": "This is one site and one direction, and counts only the first flight. What leaves is taken to be neutral, and the electrons stay in their lowest state that was found. Their total spin is free to change, which a real flight may be too quick for, and would then cost more. There are no vibrations, which would spread the threshold, and no spin–orbit coupling, which would lower it for a heavy open-shell atom. It isn't the ion energy at which sputtering begins, since an ion passes on only part of its energy, and that has to be turned outwards.", "check_against_measurements": "Three thresholds in r²SCAN were checked against electron-beam damage. A threshold's largest part is the energy to free an atom, which was checked by 24 elements' cohesive energies, without zero-point or spin–orbit terms. In r²SCAN those are a mean of 0.36 eV (6%) off, and the differences between elements 0.51 eV (25%), of which 94% have the right sign. The three thresholds meet the marks that were set beforehand, but those differences miss theirs, of 20%, so a comparison between elemental solids is rough. Its bonds to other elements weren't checked.", "slab": "F₆H₂₄Si₅₄, over 115 Å². The slab was cut from the bulk crystal, with 3 bilayers and an H-capped back. The lowest bilayer and its H are held. The modified layer is the lowest, in r²SCAN+rVV10 in our DFT code, of those that learned potentials proposed after 14,299 trial structures. A plasma leaves a layer that is less ordered, and often thicker. Its lattice is r²SCAN+rVV10's, from our DFT code. Its free atoms were relaxed in r²SCAN in VASP, to a largest force of 0.03 eV/Å.", "threshold_in_r²SCAN": {"eV": 4.06, "between_eV": [3.951, 4.168], "found": "as the middle of those two kicks, to within 2.7%", "the_H_leaves_just_above_it_as": "H", "ratio_to_the_frozen_removal_energy": 1.09}, "the_kicked_atoms": {"about": "In r²SCAN, before the kick. Bonds are judged by distance, up to 1.25 times the covalent radii's sum, but none is counted between a compound's cations, and only one for an H on a non-metal. Bader's charges scatter by about 0.1 e between like atoms, and divide a bond between the host's own atoms unreliably.", "kicked_mass_Da": 1.0, "depth_of_the_H_under_the_highest_atom_Å": 1.44, "bonds_to_the_rest_Å": {"H–Si": [1.48]}, "Bader_charges_e": {"the_kicked_H": -0.6, "mean_of_the_atoms_that_hold_it": {"Si": 1.58}}, "the_slab's_gap_on_these_k_points_eV": 1.61}, "frozen_removal_energy": {"about": "The energy to take the kicked atoms far away with every atom frozen, theirs and the slab's, as single points on the r²SCAN structure. The slab and the free atoms are each neutral, and each the lowest that a few starting spins led to. The other methods start from r²SCAN's electronic states, and only rVV10 has long-range dispersion. Nothing relaxes, so it's more than a desorption energy.", "eV": {"r²SCAN": 3.71, "r²SCAN+rVV10": 3.72, "PBEsol": 3.75, "RPBE": 3.58, "HSE06": 3.7}, "the_methods": "agree that it costs energy", "spread_eV": 0.17, "spread_%_of_r²SCAN's": 4.6, "moments_in_r²SCAN_μB": {"free H": 1, "the slab that is left": 1.0}}, "trials_in_r²SCAN": [{"kick_eV": 3.951, "outcome": "the H turned back", "after_fs": 26, "steps_calculated": 43, "highest_rise_Å": 2.14, "gained_by_changes_of_spin_state_eV": 0.02, "drift_of_the_total_energy_%_of_the_kick": -0.4}, {"kick_eV": 4.168, "outcome": "H leaves", "after_fs": 70, "steps_calculated": 79, "highest_rise_Å": 3.54, "kinetic_energy_along_the_normal_eV": 0.02, "binding_that_remains_eV": 0.01, "spare_eV": 0.03, "gained_by_changes_of_spin_state_eV": 0.03, "drift_of_the_total_energy_%_of_the_kick": -0.5}, {"kick_eV": 4.397, "outcome": "H leaves", "after_fs": 27, "steps_calculated": 47, "highest_rise_Å": 3.27, "kinetic_energy_along_the_normal_eV": 0.21, "binding_that_remains_eV": 0.03, "spare_eV": 0.19, "gained_by_changes_of_spin_state_eV": 0.04, "drift_of_the_total_energy_%_of_the_kick": -0.2}, {"kick_eV": 5.497, "outcome": "H leaves", "after_fs": 14, "steps_calculated": 38, "highest_rise_Å": 3.15, "kinetic_energy_along_the_normal_eV": 1.44, "binding_that_remains_eV": 0.04, "spare_eV": 1.41, "gained_by_changes_of_spin_state_eV": 0.03, "drift_of_the_total_energy_%_of_the_kick": -0.2}], "the_slowest_flight_that_left": {"about": "In r²SCAN, after the kick of 4.168 eV. The rise, the kinetic energy and the pull are along the normal, for the centre of mass of the kicked atoms with any ligands that hung on them, less any that have broken away. Their moment is that within the PAW spheres, which hold only part of it.", "columns": ["fs", "rise_Å", "kinetic_energy_eV", "the_cell's_potential_energy_eV", "pull_back_eV_per_Å", "moment_μB"], "rows": [[1.95, 0.54, 3.59, 0.55, 2.03, 0.0], [4.16, 1.06, 2.28, 1.71, 2.73, 0.0], [6.98, 1.55, 0.99, 2.78, 2.5, 0.0], [11.44, 2.03, 0.35, 3.31, 0.92, 0.32], [20.12, 2.5, 0.07, 3.68, 0.3, 0.36], [43.15, 3.02, 0.02, 3.74, -0.01, 0.38], [68.38, 3.52, 0.02, 3.81, 0.01, 0.38]], "hardest_pull_eV_per_Å": 2.73, "at_a_rise_of_Å": 1.15, "as_H_comes_clear": {"angle_from_the_normal_deg": 74, "kinetic_energy_of_its_sideways_motion_eV": 0.24, "kinetic_energy_of_the_slab_eV": 0.07, "largest_move_of_an_atom_of_the_slab_Å": 0.91}}, "least_energy_of_a_particle_that_could_give_the_kick": {"about": "By the kinematics of one elastic head-on collision, from the r²SCAN threshold. They hold only for one direct hit from behind the atom, as by an electron that has crossed a thin foil, and aren't thresholds for a plasma's ions.", "an_ion_eV": {"He": 6.32, "Ne": 22.4, "Ar": 42.3, "Kr": 86.4, "Xe": 134.0}, "an_electron_keV": 1.86}, "tests_of_the_method": {"The frozen removal energy in r²SCAN on a Γ-centred 3×3 mesh": {"eV": 3.71, "difference_eV": 0.0, "difference_%": 0.0}}, "structure": {"about": "In Å, with atoms counted from 0.", "cell": [[11.531, 0.0, 0.0], [-5.766, 9.986, 0.0], [0.0, 0.0, 27.1]], "symbols": ["Si", "Si", "Si", "Si", "Si", "Si", "Si", "Si", "Si", "Si", "Si", "Si", "Si", "Si", "Si", "Si", "Si", "Si", "H", "H", "H", "H", "H", "H", "H", "H", "H", "Si", "Si", "Si", "Si", "Si", "Si", "Si", "Si", "Si", "Si", "Si", "Si", "Si", "Si", "Si", "Si", "Si", "Si", "Si", "Si", "Si", "Si", "Si", "Si", "Si", "Si", "Si", "Si", "Si", "Si", "Si", "Si", "Si", "Si", "Si", "Si", "H", "H", "F", "H", "F", "H", "F", "H", "H", "H", "H", "H", "H", "F", "F", "H", "H", "H", "H", "H", "F"], "positions": [[1.922, 7.767, 3.496], [5.766, 1.11, 3.496], [3.844, 4.438, 3.496], [5.766, 7.767, 3.496], [9.609, 1.11, 3.496], [7.687, 4.438, 3.496], [-1.922, 7.767, 3.496], [1.922, 1.11, 3.496], [0.0, 4.438, 3.496], [0.0, 6.658, 4.28], [3.844, 0.0, 4.28], [1.922, 3.329, 4.28], [3.844, 6.658, 4.28], [7.687, 0.0, 4.28], [5.766, 3.329, 4.28], [-3.844, 6.658, 4.28], [0.0, 0.0, 4.28], [-1.922, 3.329, 4.28], [1.922, 7.767, 2.0], [5.766, 1.11, 2.0], [3.844, 4.438, 2.0], [5.766, 7.767, 2.0], [9.609, 1.11, 2.0], [7.687, 4.438, 2.0], [-1.922, 7.767, 2.0], [1.922, 1.11, 2.0], [0.0, 4.438, 2.0], [3.84, 6.677, 6.615], [7.676, 0.023, 6.638], [5.741, 3.319, 6.639], [-3.834, 6.641, 6.603], [-5.769, 9.994, 6.623], [-1.926, 3.336, 6.641], [0.009, 6.655, 6.636], [3.853, -0.014, 6.628], [1.918, 3.321, 6.632], [1.943, 5.542, 7.401], [0.009, 8.869, 7.433], [3.82, 2.194, 7.437], [5.764, 5.556, 7.354], [3.837, 8.897, 7.391], [7.672, 2.25, 7.444], [-1.923, 5.557, 7.429], [-3.846, 8.853, 7.344], [-0.002, 2.221, 7.426], [6.741, 5.762, 12.109], [3.907, 8.909, 9.725], [7.642, 2.243, 9.804], [-1.884, 5.569, 9.779], [-4.011, 11.448, 13.083], [-0.037, 2.269, 9.777], [1.978, 5.558, 9.74], [0.095, 8.854, 9.784], [3.781, 2.08, 9.797], [3.656, 4.236, 10.682], [2.043, 7.766, 10.529], [5.758, 1.073, 10.57], [8.092, 4.253, 10.946], [6.07, 9.849, 13.974], [9.583, 1.121, 10.516], [0.043, 4.487, 10.491], [-1.576, 7.618, 10.853], [1.799, 1.209, 10.744], [-4.531, 12.761, 13.519], [-3.83, 8.778, 8.828], [4.778, 10.508, 14.62], [0.034, 4.519, 11.981], [6.743, 8.963, 15.102], [5.799, 5.587, 8.846], [7.815, 6.559, 12.997], [5.182, 8.259, 10.128], [-2.669, 11.206, 13.667], [-4.139, 9.745, 10.523], [8.918, 3.757, 12.094], [9.575, 1.105, 12.008], [-2.825, 8.39, 11.027], [5.761, 5.075, 13.163], [5.525, 8.829, 12.876], [-1.034, 7.298, 12.2], [2.027, 7.761, 12.019], [4.992, 4.874, 10.652], [6.009, 6.768, 11.326], [5.76, 1.072, 12.062], [3.249, 4.072, 12.241]], "held_atoms": [0, 1, 2, 3, 4, 5, 6, 7, 8, 9, 10, 11, 12, 13, 14, 15, 16, 17, 18, 19, 20, 21, 22, 23, 24, 25, 26], "kicked_atoms": [71], "direction_of_the_kick": [0, 0, 1], "moves_of_over_0.2_Å_by_the_end_of_the_trial_at_4.168_eV": {"Si 62": [0.05, 0.06, 0.19], "H 63": [0.79, -0.11, 0.44], "H 71": [-4.81, 1.16, 3.54], "H 72": [0.03, 0.04, 0.36]}}, "run_times": ["r²SCAN relaxation in VASP (84 atoms): 531 s on 32 vCPUs (AMD EPYC).", "single point in VASP (r²SCAN), 7 runs (83 to 84 atoms): 77 to 447 s each on 32 vCPUs (AMD EPYC, Intel Xeon).", "single points of a free atom or molecule in VASP, in several spin states (r²SCAN) (1 atoms): 19 s on 16 vCPUs (Intel Xeon).", "a leg of a r²SCAN trajectory in VASP, 5 runs (84 atoms): 1,481 to 4,562 s each on 32 vCPUs (AMD EPYC, Intel Xeon).", "single points in VASP (r²SCAN, r²SCAN+rVV10, PBEsol, RPBE), 2 runs (83 to 84 atoms): 197 to 659 s each on 32 vCPUs (AMD EPYC, Intel Xeon).", "single points of a free atom or molecule in VASP, in several spin states (r²SCAN, r²SCAN+rVV10, PBEsol, RPBE) (1 atoms): 44 s on 16 vCPUs (Intel Xeon).", "r²SCAN single point in VASP, with Bader's charges by critic2 (84 atoms): 130 s on 32 vCPUs (AMD EPYC).", "single points in VASP (r²SCAN, HSE06), 2 runs (83 to 84 atoms): 1,484 to 1,612 s each on 32 vCPUs (AMD EPYC).", "single points of a free atom or molecule in VASP, in several spin states (r²SCAN, HSE06) (1 atoms): 64 s on 16 vCPUs (AMD EPYC)."]}